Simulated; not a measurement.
{"material": "amorphous SiO₂/largely crystalline HfO₂ with an oxide layer of 75% Sr and 25% Y", "family": "dipole layers between amorphous silica and largely crystalline hafnia", "design": {"dopant": "Y", "codopant": "Sr", "share": 75}, "added_cations_1e14_per_cm2": {"Sr": 5.44, "Y": 1.81}, "method": "Learned potentials made this structure. NEP89 quenched the two films, and PET-MAD relaxed them, and then, with every mass set to 25 u, melted the middle of the stack at 5000 K, held it at 3200 K for 4.5 ps, cooled it to 1400 K in 9 ps and then to 100 K, and relaxed it. r²SCAN at 500 eV (PAW, Γ point, dipole correction) then relaxed it for up to 12 steps, towards 0.12 eV/Å. Atoms tagged 0 stayed where the potentials put them, and those tagged 2 moved as one body. The undoped stacks' and crystalline oxides' values were calculated beforehand in the DFT code, with the same PAW files. A threshold shift is the vacuum step of a blank, which is the same stack with a layer of HfO₂, less this stack's.", "check_against_measurements": "This method missed its check: for six elements, differences between mean shifts were 0.32 V off, where 0.25 was allowed and predicting no change gives 0.44. That supports a large change's direction, and not its size. The other quantities are unchecked. Measured with Sr alone, in other stacks: the most negative of five caps of unknown dose (Kirsch et al., Applied Physics Letters, 2008), whose shifts were 0.25 to 0.6 V in size (Sivasubramani et al., VLSI Symposium 2007). Measured with Y alone, in other stacks: −0.14 V for 0.1 nm of its oxide, and −0.22 V for 0.7 nm (Zheng et al., IEEE Transactions on Electron Devices, 2022).", "limits": "There is no silicon channel, gate metal or fixed charge, and the layer was put at the interface by hand. The potentials have no explicit long-range electrostatics. PET-MAD's energies favour large dipoles more than r²SCAN's do, so it probably exaggerates differences between layers. The slab's free faces can set its gap. The melt's height is fixed by an assumed volume for each oxide, which the added thickness mostly repeats.", "note": "This is one small glass. Its step scatters from glass to glass by 0.6 to 1.2 V, depending on the layer, so only the mean of many is a prediction. A state's shares are as the DFT code divides it among the atoms, and another division would give other shares.", "zero_of_the_shifts": "The blank only adds HfO₂ to HfO₂, which should shift nothing, yet its vacuum step lies 0.26 ± 0.05 V from that of the stack with no layer, for an unknown cause. So the zero of these shifts is unsure by about that much, and those from the blank were mostly more negative than the measured ones.", "threshold_shift_of_all_cells_V": {"mean": -1.021, "standard_error": 0.069, "cells": 126, "mean_from_the_stack_with_no_layer": -0.76}, "left_out_of_the_mean_because": "the gap was under 0.2 eV", "r2SCAN": {"vacuum_step_hafnia_less_silica_eV": -3.188, "slab_gap_eV": 0.054, "highest_filled_state_shares": {"Si": 0.05, "O": 0.95, "Hf": 0.0, "Sr": 0.0, "Y": 0.0}, "lowest_empty_state_shares": {"Si": 0.0, "O": 0.39, "Hf": 0.61, "Sr": 0.0, "Y": 0.0}, "threshold_shift_V": 1.662, "largest_force_left_eV_per_angstrom": 0.104, "dopants": {"Sr": {"effective_coordination_number": 4.96, "oxygen_bond_angstrom": 2.533, "share_of_its_oxygens_on_Si": 0.71, "share_of_its_oxygens_on_Hf": 0.29}, "Y": {"effective_coordination_number": 4.48, "oxygen_bond_angstrom": 2.203, "share_of_its_oxygens_on_Si": 0.6, "share_of_its_oxygens_on_Hf": 0.4}}, "Si_O_Si_bridges": 42, "oxygens_on_one_Si": 12, "O_O_bonds": 0}, "structure_from_the_learned_potentials": {"cell_angstrom": [10.5, 10.5, 29.0], "elements": "Si Si O O Si O Si O Si Si O O O O O O Si O O Si O O Si O O O O O Si O O O O Si O O Si Si O O Si O Si Si O O Si Si O O O O O O Si O O O O O O O Si O O Si O Si Si O O Si O O O Hf Hf O Hf Hf O Hf Hf O O O O O O Hf O O O O O O O O O Hf Hf O O O Hf Hf O O O Hf O O O O Hf O Hf O O Hf Hf O Hf Hf Hf Hf O O O O O Hf O Hf O O O O O Hf O O O Hf Sr Sr Sr O O Sr O O Sr O O Y O Sr O Y O", "tags": "10101111000111100010000110110000000110011110001110101001110001100001000111221222111212212211122122212112111212222121112212112121112222112121112211111111111111111", "positions_angstrom": [[10.356, 4.659, 11.272], [3.743, 7.962, 6.146], [1.095, 6.909, 14.578], [6.683, 7.696, 8.041], [8.373, 5.783, 13.065], [1.599, 7.804, 9.726], [9.407, 8.724, 12.858], [2.697, 5.565, 9.179], [7.82, 4.75, 7.2], [2.595, 2.684, 7.476], [5.491, 1.182, 6.313], [6.028, 0.373, 12.943], [4.417, 5.86, 12.058], [7.985, 9.29, 12.302], [6.257, 9.96, 10.384], [7.615, 5.301, 8.718], [2.109, 6.927, 8.456], [10.08, 1.79, 8.312], [6.32, 6.752, 10.488], [6.416, 6.373, 8.926], [4.412, 10.348, 8.275], [3.906, 3.559, 7.795], [4.159, 0.345, 6.738], [10.467, 8.58, 11.659], [5.504, 8.342, 12.412], [9.396, 4.462, 7.036], [5.77, 3.635, 12.765], [4.431, 1.24, 10.618], [6.806, 7.455, 6.43], [1.114, 6.364, 7.324], [6.284, 1.548, 8.809], [2.072, 2.208, 8.912], [2.573, 7.153, 5.294], [4.028, 4.717, 8.916], [5.128, 5.672, 8.263], [0.018, 3.857, 9.875], [1.18, 7.556, 11.265], [6.64, 1.864, 7.244], [7.368, 5.939, 6.174], [0.71, 5.996, 11.389], [10.48, 1.972, 12.4], [0.301, 3.628, 12.464], [2.454, 7.599, 14.026], [9.496, 8.738, 6.502], [3.752, 9.564, 5.846], [1.523, 3.654, 6.802], [6.424, 9.648, 11.978], [0.544, 2.333, 9.475], [4.608, 4.051, 10.317], [0.493, 5.216, 5.106], [6.777, 6.175, 13.048], [6.892, 3.44, 6.967], [3.186, 3.523, 12.648], [9.544, 8.254, 8.063], [1.056, 6.641, 5.732], [8.798, 5.077, 11.641], [2.346, 7.784, 12.357], [0.369, 1.512, 10.858], [3.296, 7.754, 7.711], [2.926, 1.389, 6.585], [8.011, 1.134, 6.846], [8.923, 1.762, 12.722], [4.443, 4.219, 11.966], [10.473, 7.84, 5.549], [5.292, 7.533, 5.814], [9.605, 1.288, 6.818], [10.063, 10.273, 6.436], [5.238, 0.462, 9.522], [0.107, 3.94, 6.098], [7.954, 8.522, 5.96], [10.096, 2.412, 5.71], [5.706, 6.79, 11.968], [5.7, 2.357, 20.178], [0.578, 0.744, 18.282], [1.81, 4.03, 22.076], [8.53, 0.529, 23.458], [6.822, 2.477, 18.265], [4.528, 7.534, 21.883], [3.283, 0.531, 23.468], [5.944, 2.28, 22.358], [8.597, 9.541, 19.35], [1.792, 9.373, 18.392], [1.898, 2.339, 17.994], [9.78, 4.033, 21.872], [5.473, 3.99, 18.14], [9.779, 0.532, 21.876], [4.579, 2.284, 23.834], [5.731, 9.227, 20.194], [4.529, 0.535, 21.88], [0.696, 5.781, 22.358], [8.537, 2.022, 19.28], [3.613, 6.567, 14.505], [3.195, 2.248, 19.688], [9.778, 7.532, 21.873], [1.809, 7.533, 22.078], [7.07, 2.503, 16.246], [9.827, 2.284, 23.832], [7.387, 9.282, 23.882], [7.386, 5.777, 23.887], [6.885, 9.151, 18.337], [5.944, 9.281, 22.36], [2.74, 7.49, 18.28], [7.984, 4.4, 18.718], [2.136, 2.281, 23.894], [9.607, 7.662, 19.731], [9.838, 0.594, 19.789], [5.43, 7.653, 18.105], [2.137, 9.282, 23.893], [0.492, 9.235, 20.131], [3.281, 7.531, 23.47], [7.058, 0.531, 22.066], [4.529, 4.038, 21.882], [1.809, 0.531, 22.08], [0.887, 9.212, 16.664], [0.696, 2.281, 22.362], [6.002, 0.559, 18.3], [6.574, 5.792, 18.232], [5.602, 5.808, 20.116], [9.828, 9.277, 23.832], [8.532, 7.527, 23.459], [9.653, 3.848, 19.72], [7.385, 2.278, 23.881], [4.399, 0.53, 19.681], [4.206, 7.582, 19.794], [0.695, 9.28, 22.361], [1.652, 5.766, 18.701], [7.059, 4.031, 22.068], [7.287, 9.207, 16.406], [6.462, 5.852, 16.247], [3.116, 0.367, 17.976], [7.055, 7.529, 22.074], [3.281, 4.031, 23.469], [9.828, 5.778, 23.829], [8.532, 4.028, 23.457], [0.14, 5.737, 20.221], [0.411, 2.325, 20.31], [4.578, 5.782, 23.844], [2.85, 9.166, 14.486], [2.136, 5.782, 23.889], [4.215, 4.024, 19.754], [0.176, 7.181, 18.179], [7.941, 7.22, 18.729], [4.58, 9.284, 23.839], [5.942, 5.779, 22.366], [7.085, 2.397, 11.183], [5.187, 7.909, 15.568], [1.876, 4.458, 14.411], [9.093, 7.195, 13.384], [0.425, 3.983, 18.212], [7.799, 0.549, 14.689], [3.025, 5.776, 20.168], [9.835, 9.563, 14.176], [3.5, 1.047, 12.641], [1.079, 1.301, 13.352], [8.548, 4.791, 14.301], [1.334, 0.104, 15.171], [1.921, 2.158, 16.055], [9.737, 7.638, 15.91], [2.883, 4.259, 18.088], [6.596, 4.198, 14.911], [3.221, 9.349, 20.015]]}, "structure_after_r2SCAN": {"cell_angstrom": [10.5, 10.5, 29.0], "elements": "Si Si O O Si O Si O Si Si O O O O O O Si O O Si O O Si O O O O O Si O O O O Si O O Si Si O O Si O Si Si O O Si Si O O O O O O Si O O O O O O O Si O O Si O Si Si O O Si O O O Hf Hf O Hf Hf O Hf Hf O O O O O O Hf O O O O O O O O O Hf Hf O O O Hf Hf O O O Hf O O O O Hf O Hf O O Hf Hf O Hf Hf Hf Hf O O O O O Hf O Hf O O O O O Hf O O O Hf Sr Sr Sr O O Sr O O Sr O O Y O Sr O Y O", "tags": "10101111000111100010000110110000000110011110001110101001110001100001000111221222111212212211122122212112111212222121112212112121112222112121112211111111111111111", "positions_angstrom": [[10.248, 4.698, 11.169], [3.743, 7.962, 6.146], [0.789, 6.88, 14.559], [6.683, 7.696, 8.041], [8.289, 5.824, 12.919], [1.629, 7.839, 9.712], [9.242, 8.84, 12.637], [2.699, 5.566, 9.197], [7.82, 4.75, 7.2], [2.595, 2.684, 7.476], [5.491, 1.182, 6.313], [5.698, 0.27, 12.998], [4.283, 5.856, 12.044], [7.8, 9.441, 12.201], [6.02, 9.893, 10.381], [7.615, 5.301, 8.718], [2.109, 6.927, 8.456], [10.08, 1.79, 8.312], [6.272, 6.737, 10.484], [6.416, 6.373, 8.926], [4.412, 10.348, 8.275], [3.906, 3.559, 7.795], [4.159, 0.345, 6.738], [10.318, 8.714, 11.455], [5.39, 8.278, 12.425], [9.396, 4.462, 7.036], [5.654, 3.638, 12.731], [4.435, 1.389, 10.566], [6.806, 7.455, 6.43], [1.114, 6.364, 7.324], [6.284, 1.548, 8.809], [2.072, 2.208, 8.912], [2.573, 7.153, 5.294], [4.028, 4.717, 8.916], [5.128, 5.672, 8.263], [-0.012, 3.881, 9.802], [1.012, 7.63, 11.174], [6.64, 1.864, 7.244], [7.368, 5.939, 6.174], [0.503, 6.084, 11.293], [10.334, 2.046, 12.315], [0.186, 3.692, 12.385], [2.148, 7.572, 14.022], [9.496, 8.738, 6.502], [3.752, 9.564, 5.846], [1.523, 3.654, 6.802], [6.205, 9.654, 11.965], [0.539, 2.356, 9.441], [4.621, 4.068, 10.314], [0.493, 5.216, 5.106], [6.67, 6.111, 12.978], [6.892, 3.44, 6.967], [3.056, 3.51, 12.577], [9.544, 8.254, 8.063], [1.056, 6.641, 5.732], [8.656, 5.03, 11.526], [2.082, 7.823, 12.368], [0.37, 1.555, 10.834], [3.296, 7.754, 7.711], [2.926, 1.389, 6.585], [8.011, 1.134, 6.846], [8.753, 1.871, 12.543], [4.326, 4.211, 11.943], [10.473, 7.84, 5.549], [5.292, 7.533, 5.814], [9.605, 1.288, 6.818], [10.063, 10.273, 6.436], [5.19, 0.508, 9.511], [0.107, 3.94, 6.098], [7.954, 8.522, 5.96], [10.096, 2.412, 5.71], [5.593, 6.75, 11.921], [5.142, 2.462, 19.888], [0.013, 0.848, 17.975], [1.221, 4.131, 21.776], [7.941, 0.63, 23.157], [6.302, 2.583, 17.995], [3.939, 7.636, 21.582], [2.694, 0.632, 23.167], [5.355, 2.382, 22.057], [8.069, 9.65, 19.045], [1.25, 9.474, 18.166], [1.33, 2.46, 17.773], [9.192, 4.134, 21.571], [4.947, 4.105, 17.818], [9.191, 0.633, 21.575], [3.99, 2.386, 23.533], [5.177, 9.328, 19.901], [3.94, 0.636, 21.579], [0.108, 5.882, 22.057], [7.997, 2.133, 19.017], [3.306, 6.527, 14.461], [2.664, 2.347, 19.394], [9.189, 7.634, 21.572], [1.22, 7.634, 21.777], [6.759, 2.566, 16.058], [9.238, 2.385, 23.531], [6.798, 9.383, 23.581], [6.798, 5.878, 23.586], [6.356, 9.245, 18.057], [5.355, 9.382, 22.059], [2.164, 7.597, 18.038], [7.432, 4.505, 18.475], [1.548, 2.383, 23.592], [9.052, 7.763, 19.446], [9.284, 0.698, 19.486], [4.889, 7.749, 17.779], [1.549, 9.383, 23.592], [-0.064, 9.343, 19.859], [2.693, 7.632, 23.169], [6.47, 0.632, 21.766], [3.94, 4.14, 21.582], [1.22, 0.632, 21.779], [0.349, 9.269, 16.468], [0.107, 2.382, 22.061], [5.462, 0.657, 18.006], [6.049, 5.905, 17.943], [5.028, 5.906, 19.828], [9.239, 9.379, 23.532], [7.944, 7.629, 23.158], [9.108, 3.96, 19.425], [6.797, 2.38, 23.58], [3.86, 0.623, 19.371], [3.663, 7.672, 19.485], [0.106, 9.382, 22.06], [1.105, 5.868, 18.399], [6.47, 4.132, 21.767], [6.919, 9.288, 16.184], [6.227, 5.998, 15.992], [2.57, 0.439, 17.688], [6.467, 7.63, 21.773], [2.693, 4.132, 23.168], [9.239, 5.88, 23.528], [7.943, 4.13, 23.156], [-0.392, 5.83, 19.94], [-0.124, 2.429, 20.006], [3.99, 5.883, 23.543], [2.58, 9.117, 14.516], [1.547, 5.883, 23.588], [3.676, 4.138, 19.438], [-0.427, 7.222, 17.901], [7.33, 7.326, 18.612], [3.992, 9.385, 23.538], [5.353, 5.88, 22.064], [7.012, 2.715, 10.936], [4.943, 8.049, 15.141], [1.673, 4.453, 14.362], [8.921, 7.289, 13.086], [-0.133, 4.082, 17.916], [7.602, 0.64, 14.502], [2.465, 5.865, 19.876], [9.657, 9.627, 13.984], [3.24, 1.05, 12.431], [0.873, 1.351, 13.31], [8.52, 4.942, 14.232], [1.093, 0.135, 15.074], [1.501, 2.288, 15.872], [9.299, 7.65, 15.625], [2.344, 4.37, 17.797], [6.511, 4.297, 14.73], [2.686, 9.448, 19.758]]}, "run_times": ["melt and quench of 2 cells with the learned potential PET-MAD, 64 runs (161 atoms): 2,506 to 7,075 s each on 4 vCPUs (AMD EPYC, Intel Xeon).", "r²SCAN relaxation, 128 runs (161 atoms): 135 to 1,122 s each on 16 vCPUs (AMD EPYC, Intel Xeon).", "HSE06 single point, 4 runs (161 atoms): 545 to 1,214 s each on 16 vCPUs (AMD EPYC, Intel Xeon)."]}